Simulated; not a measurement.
{"property": "binding of a point defect to a dislocation", "host": "ZnTe", "host_structure": "zinc-blende", "dislocation": "30° Shockley partial", "burgers_vector": "1/6⟨112⟩, 2.50 Å long", "line": "⟨110⟩", "glide_plane": "{111}", "core": "Zn core", "form": "glide set, unreconstructed", "defect": "interstitial H", "series": ["Interstitials at the 30° Shockley partial (Zn core) in ZnTe, by defect", "Interstitial H at the dislocations of ZnTe, by dislocation"], "definition": "The defect's energy in the perfect crystal less that at its best place found at the core, each over the same cell without it, so that a positive value means attraction. The defect is defined by the atoms added and removed, and may take any shape. The main value has the Fermi level at the middle of each method's own gap, and on each side the charge that HSE06 makes stable there, among those found. The cores' own bands keep their filling.", "cell": "A periodic cell of 576 atoms, 17.3 Å long along the line, has two straight dislocations of opposite sign, joined by a ribbon of intrinsic stacking fault. Each lies 21 Å from the nearest other, and the cell was strained to cancel its mean stress, except along the line. The two cores are chemically unlike, and can carry opposite charges, which shifts each one's electrostatic potential. One dislocation takes the defect.", "method": "Plane-wave PAW DFT in our DFT code, at 0 K, with no vibrations or spin–orbit coupling. Every run has a cutoff of 330 eV (the middle of its fade, and below the program's default for many elements), with our DFT code's larger frozen core for Te, and Gaussian smearing of 0.01 eV. r²SCAN relaxed the structures, at its own lattice. The values in HSE06 and a dielectric-dependent r²SCAN hybrid (12.7% exact exchange, which is 1/ε∞ in r²SCAN) are single points on those. Each supercell's energy follows our DFT code's search for lower electronic states, magnetic ones included. The reference is a perfect supercell of 576 atoms with the same length along the line. Forces are under 0.02 eV/Å, at the k-point (¼, ¼, ¼). Charged cells have Kumagai and Oba's correction, with r²SCAN's static permittivity (a mean of 10.5), and the two cells are aligned by the potential at the atoms farthest from the cores. A charge counts only where our own test finds its carriers bound to the defect, and not spread through the cell or along a core. A carrier that only a hybrid's own relaxation would trap is missed.", "search": "At the core the learned potential PET-MAD made 96 relaxations, from unlike hollows and other places and from random leaps. At each charge of the main search another learned potential relaxed 76 starts. DFT relaxed 15 structures: the lowest of those, and at other charges its own lowest and some with a bond opened, and some for their likeness to the crystal's best. The perfect crystal was searched likewise, with 12 in DFT.", "known_errors": "This kind of calculation missed its small check against measurements. In Si, r²SCAN binds neutral O 44% and neutral B 90% more strongly than measured, and neutral Au 53% more weakly, though measurements average over sites. A weaker check of sites, mostly against images of nitride alloys, passed with 9 of 10: in eight cases in GaN, AlN and diamond (four from one experiment) r²SCAN puts the solute on the observed side of the core, as its size alone would, and in GaN it picks the dislocation that gathers more Al, but not the one that gathers more Mg. Binding energies in other hosts, and the charge levels, are unchecked. In 15 repeats, a cell with 1.8 times the atoms changed r²SCAN's binding by 0.025 eV (3%) on average, and by up to 0.08 eV (20%) for a charged dopant in GaAs. In 5, a longer line changed it by 0.016 eV (1%) on average. In 29 random cases, two searches from different seeds, one twice as wide and neither with exchanges of atoms, gave main values within 0.05 eV in 25. For a vacancy and an interstitial in SiC they differed by 0.6 and 0.7 eV (19 and 66%). In 6 cases the energy at some charge differed by over 0.1 eV, so the other charges and the levels are less sure. On 67 bindings in 14 semiconductors, r²SCAN in VASP differed by 0.024 eV (2%) on average, and at most by 0.18 eV (43%), for Cu in InP. That leaves out five in which VASP ended in another spin state, and those in which it gave no value. In 58 tests of r²SCAN, PBEsol and RPBE on small cells, these settings gave forces within 0.5% of those at 600 eV with the default cores.", "doubts": ["A charged defect's binding here includes the electrostatic potential of a charged line, which depends on the distance to the other core, and in a real crystal on its screening."], "charge": {"at_the_core": -1, "in_the_perfect_crystal": 1}, "binding_energy_eV": {"r²SCAN": 2.14, "HSE06": 1.96, "dielectric-dependent r²SCAN hybrid": 2.17}, "agreement": "All find attraction. They span 0.21 eV, or 10% of their mean size.", "by_charge": {"+3": {"r²SCAN at the core": "not calculated", "r²SCAN in the perfect crystal": "leaves holes in a band"}, "+1": {"r²SCAN at the core": "1 Te at 1.69 Å, 0.0 μB, and metastable, as freeing carriers to a band gains 0.46 eV", "r²SCAN in the perfect crystal": "1 Te + 1 Zn at 1.69–2.02 Å, 0.0 μB"}, "0": {"r²SCAN at the core": "1 Zn at 1.63 Å, 1.0 μB, and metastable, as freeing carriers to a band gains 1.41 eV", "r²SCAN in the perfect crystal": "1 Zn + 1 Te at 1.62–2.00 Å, 1.0 μB"}, "−1": {"r²SCAN at the core": "2 Zn at 1.64–1.65 Å, 0.0 μB", "r²SCAN in the perfect crystal": "2 Zn at 1.71–1.72 Å, 0.0 μB", "binding_eV": {"r²SCAN": 1.99, "HSE06": 2.0}}, "−2": {"r²SCAN at the core": "2 Zn at 1.64–1.67 Å, 1.0 μB, but not stable while the clean core is neutral, so the core itself may hold these carriers", "r²SCAN in the perfect crystal": "not calculated"}, "−3": {"r²SCAN at the core": "1 Zn at 1.54 Å, 0.0 μB, but not stable while the clean core is neutral, so the core itself may hold these carriers", "r²SCAN in the perfect crystal": "leaves electrons in a band"}}, "charge_levels": {"about": "Transitions between the charges that count, in eV above the perfect crystal's valence edge, so with no shallow, hydrogen-like ones. HSE06 has only the charges that r²SCAN makes stable in or near its gap, at the core or in the crystal. The core's are given only within the window in which the clean core stays neutral, as judged by the clean array's bands and by opening or forming a bond to trap two carriers, with like trials of one.", "r²SCAN": {"crystal's_gap": 1.8, "in_the_perfect_crystal": {"+1/−1": 0.82}, "window": [0.44, 1.04], "at_the_core": "none found", "binding_eV_with_the_Fermi_level_at_the_window's_ends": [1.22, 1.99]}, "HSE06": {"crystal's_gap": 2.24, "in_the_perfect_crystal": {"+1/−1": 1.14}, "window": [0.5, 1.39], "at_the_core": "none found", "binding_eV_with_the_Fermi_level_at_the_window's_ends": [0.71, 2.0]}}, "by_place": {"about": "r²SCAN's binding at each unlike place that it relaxed, with the charge +1 there and in the perfect crystal. It leaves out 1 where the defect didn't hold that charge or the other dislocation changed, which may be lower.", "columns": ["x from the core's middle (Å)", "y", "the clean site's volume (% over the crystal's)", "nearest atoms", "binding (eV)"], "rows": [[-6.5, -0.9, 0.1, "1 Te at 1.69 Å", -0.11], [-0.9, -4.1, 3.4, "1 Te at 1.68 Å", -0.13], [2.7, -4.1, 2.5, "1 Te + 1 Zn at 1.69–2.07 Å", -0.19]]}, "structures_in_r²SCAN": {"about": "Of the main states. Atoms are given in Å from the guest, with z along the line, and at the core y normal to {111}. The crystal's nearest neighbours are 2.65 Å apart. An interstitial's clean site is the six nearest atoms of the clean cell. A Löwdin charge depends on its basis, and suits only a comparison of the two places.", "clean_core": {"period_ang": 4.32, "in_8.65_ang_of_line": {"rings_of_3_4_5_or_7_atoms": {}, "atoms_without_their_four_usual_neighbours": {"Zn bonded to 3 Te": 2}}, "shortest_and_longest_bonds_ang": {"Zn–Te": [2.56, 2.72]}, "least_and_greatest_bond_angle_deg": [93, 125]}, "at_the_core": {"ang_from_the_core's_middle": 0.2, "side": "level with its middle", "clean_site's_Voronoi_volume_percent_over_the_crystal's": 5.3, "electron's_potential_energy_at_the_clean_site_over_the_far_atoms'_eV": -0.54, "nearest_atoms": "2 Zn at 1.64–1.65 Å", "host_atoms_that_moved_over_0.3_bonds": 0, "Lowdin_charge_e": -0.63, "moment_added_to_the_cell_muB": 0.0, "charge_correction_eV": 0.07, "atoms": ["H 0.00 0.00 0.00", "Zn 0.05 -0.02 1.64", "Zn -0.07 -0.02 -1.65", "Te 2.33 -1.25 1.73", "Te -2.35 -1.22 -1.74", "Te -0.04 2.54 -2.13", "Te 0.02 2.52 2.22", "Zn 3.49 -0.33 -0.47", "Zn -3.51 -0.31 0.46", "Te 2.10 -1.16 -2.63", "Te -2.13 -1.15 2.62", "Zn -1.24 3.40 0.08", "Te 3.65 2.34 -0.21", "Te -3.65 2.35 0.26", "Zn -1.97 -3.84 -1.35", "Zn 1.98 -3.87 1.31", "Zn 2.50 3.34 1.97", "Zn 2.46 3.33 -2.32", "Te -0.58 -4.64 0.87"]}, "in_the_perfect_crystal": {"nearest_atoms": "1 Te + 1 Zn at 1.69–2.02 Å", "host_atoms_that_moved_over_0.3_bonds": 0, "Lowdin_charge_e": -0.1, "moment_added_to_the_cell_muB": 0.0, "charge_correction_eV": 0.06, "atoms": ["H 0.00 0.00 0.00", "Te 0.02 1.69 0.00", "Zn 0.02 -2.02 0.00", "Te -2.54 -2.28 0.00", "Te 1.30 -2.28 -2.22", "Te 1.30 -2.28 2.22", "Zn -1.31 2.26 2.30", "Zn -1.31 2.26 -2.30", "Zn 2.68 2.25 0.00", "Te -3.74 1.29 2.16", "Te -3.75 1.29 -2.16", "Te 0.02 1.29 4.34", "Te 0.02 1.29 -4.34", "Te 3.77 1.29 2.18", "Te 3.77 1.29 -2.18", "Zn -3.74 -1.36 2.21", "Zn -3.74 -1.36 -2.21", "Zn -0.02 -1.36 4.35", "Zn -0.02 -1.36 -4.35", "Zn 3.81 -1.36 -2.15", "Zn 3.81 -1.36 2.15"]}}, "run_times": ["r²SCAN relaxation of the host alone in the dipole's cell, with a search for lower electronic states, in our DFT code (576 atoms): 57 s on one H100.", "a search of a defect's sites and shapes, with the learned potential PET-MAD, 2 runs (576 atoms): 206 to 319 s each on 16 vCPUs (AMD EPYC, Intel Xeon).", "r²SCAN relaxation of the defect in the dipole's cell, with a search for lower electronic states, in our DFT code, 15 runs (577 atoms): 60 to 326 s each on one H100.", "relaxations with a learned potential, and not DFT, 11 runs (577 atoms): 14 to 39 s each on one shared H100.", "r²SCAN relaxation of the host after the guest has left, in the dipole's cell, with a search for lower electronic states, in our DFT code, 4 runs (576 atoms): 64 to 86 s each on one H100.", "HSE06 single point of the defect in the dipole's cell, with a search for lower electronic states, in our DFT code, 3 runs (577 atoms): 128 to 141 s each on one H100.", "HSE06 single point of the host alone in the dipole's cell, with a search for lower electronic states, in our DFT code (576 atoms): 124 s on one H100.", "r²SCAN relaxation of carriers that the clean core traps, in the dipole's cell, with a search for lower electronic states, in our DFT code, 6 runs (576 atoms): 71 to 359 s each on one H100.", "HSE06 single point of carriers that the clean core traps, in the dipole's cell, with a search for lower electronic states, in our DFT code, 3 runs (576 atoms): 129 to 148 s each on one H100.", "dielectric-dependent r²SCAN hybrid single point of the defect in the dipole's cell, with a search for lower electronic states, in our DFT code (577 atoms): 182 s on one H100.", "dielectric-dependent r²SCAN hybrid single point of the host alone in the dipole's cell, with a search for lower electronic states, in our DFT code (576 atoms): 190 s on one H100.", "r²SCAN relaxation of the host alone in the perfect supercell, with a search for lower electronic states, in our DFT code (576 atoms): 49 s on one H100.", "r²SCAN relaxation of the defect in the perfect supercell, with a search for lower electronic states, in our DFT code, 12 runs (577 atoms): 54 to 118 s each on one H100.", "HSE06 single point of the defect in the perfect supercell, with a search for lower electronic states, in our DFT code, 2 runs (577 atoms): 128 to 139 s each on one H100.", "HSE06 single point of the host alone in the perfect supercell, with a search for lower electronic states, in our DFT code (576 atoms): 127 s on one H100.", "dielectric-dependent r²SCAN hybrid single point of the defect in the perfect supercell, with a search for lower electronic states, in our DFT code (577 atoms): 186 s on one H100.", "dielectric-dependent r²SCAN hybrid single point of the host alone in the perfect supercell, with a search for lower electronic states, in our DFT code (576 atoms): 191 s on one H100."]}